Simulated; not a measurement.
{"formula": "TbAs", "space_group": "Fm-3m", "property": "orbital make-up of the electronic states", "method": {"name": "r²SCAN, with Löwdin's projections of the states", "program": "our DFT code", "known_error": "In our tests on 61 crystals, our DFT code and VASP agreed within 0.05 eV on a centre and 1 point on a share nine times in ten, but another choice of orbitals often changes a share by 10 to 60% of itself, and typically moves a centre by 0.1 eV, or by 0.3 for an early metal's d and 0.7 for a metal's p."}, "notes": ["Our DFT code projects the states on free atoms' orbitals, made orthogonal by Löwdin's method, and our own script averages over energy, so counts and shares are approximate.", "A shell's centre is the mean energy of the middle 80% of its filled states, over all its element's atoms, and its marks are the means around their 10% and 90% points. Its count includes its share of the bonds, so a formally empty shell has one too.", "Energies are from the Fermi level, and states are counted down to −17 eV. A shell may have gaps between its marks, so its centre is a mean and needn't be a level. Weight in a distant band can pull a mark far out, and the centre too.", "Densities of states are of both spins, and are converged to about 5%, except beside narrow peaks and in dips. Those at the Fermi level are averaged over about 0.1 eV, so beside a steep edge they take in its tail.", "The rest of the states lies in shells that aren't named, such as most elements' outer s, or in no orbital, as between the atoms. Most metals' empty p shells aren't projected on, so their neighbours' counts and shares take in part of that weight.", "The d shell of Tb is wide enough to take in part of the neighbours' states, so its weight in the filled states and at the Fermi level can be too high.", "The remaining notes are on the crystal's structure and ground state.", "Tb is calculated as trivalent, with its 4f electrons held in the core, so their moment and levels are left out. Its PAW file is pslibrary's, regenerated with an added f projector that was set by agreement with VASP."], "values": {"filled_shells": {"Tb 5d": {"electrons_per_atom": 2.0, "centre_eV": null, "lower_mark_eV": null, "upper_mark_eV": -1.3}, "As 4s": {"electrons_per_atom": 1.5, "centre_eV": -10.31, "lower_mark_eV": -10.8, "upper_mark_eV": -9.7}, "As 4p": {"electrons_per_atom": 3.9, "centre_eV": -2.23, "lower_mark_eV": -3.6, "upper_mark_eV": -1.1}}, "states_at_the_fermi_level_per_eV_per_atom": 0.083, "mean_states_per_eV_per_atom_in_ranges_from_the_fermi_level": {"−1.5 to 0 eV": 0.36, "−0.3 to 0 eV": 0.077, "0 to 0.3 eV": 0.083, "0 to 1.5 eV": 0.17}, "shares_at_the_fermi_level_percent": {"Tb 5d": 51, "As 4p": 47, "the rest": 2}, "states_at_the_fermi_level_per_eV_per_atom_of_its_element": {"Tb 5d": 0.085, "As 4s": 0.0, "As 4p": 0.078}}, "structure": {"cell": {"a": 5.835}, "sites": [["Tb", "4a", 0, 0, 0], ["As", "4b", 0.5, 0.5, 0.5]], "relaxed_in": "r²SCAN", "starting_structure": "a measured one from the Crystallography Open Database"}, "ground_state": {"method": "r²SCAN", "program": "our DFT code", "energy_above_hull_meV_per_atom": 0, "magnetic_order_without_4f_moments": "none"}, "notes_on_the_results": {"notes": ["Part of Tb 5d lies far down, among the s bands, which pull its lower mark down to −9.0 eV, and can pull its centre too, which comes out at −2.79 eV, so neither is given as a value.", "Within 1.5 eV of the Fermi level the density of states, per eV and atom and averaged over about 0.1 eV, is highest (0.90) at the lower end of that range. Within 1.5 eV of the Fermi level it is lowest (0.076) at −0.10 eV."]}, "run_times": {"this_property": ["Our DFT code, r²SCAN single point with density of states (2 atoms, 11×11×11 k-mesh, 19×19×19 k-mesh for the density of states): 7 s on 4 vCPUs (AMD EPYC)."]}}